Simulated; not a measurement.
{"formula": "ZrNi2Ga5", "space_group": "I4/mmm", "property": "plasma frequency and Fermi velocity", "method": {"name": "r²SCAN", "program": "The DFT code and BoltzTraP2 26.3.1", "known_error": "In our tests on 28 metals, its plasma frequencies missed the measured ones by 13% in the median and were mostly too high, most of all in the magnets Fe and FeSn, at 1.7 and 2.6 times the measured."}, "notes": ["BoltzTraP2 interpolated the bands from 161 irreducible k-points. The sums over the Fermi surface are at 300 K, without spin–orbit coupling. The plasma frequency is Drude's, unscreened. All electrons are taken to have one mean free path λ, which isn't calculated. Correlations that make electrons heavier are left out."], "values": {"plasma_frequency_eV": 4.37, "rms_fermi_velocity_1e5_m_per_s": 5.86, "resistivity_times_mean_free_path_1e-16_ohm_m2": 15.8, "lowest_plasma_frequency_eV": 3.38, "highest_plasma_frequency_eV": 4.79, "resistivity_times_mean_free_path_along_best_axis_1e-16_ohm_m2": 13.3, "resistivity_times_mean_free_path_along_worst_axis_1e-16_ohm_m2": 25.2}, "structure": {"cell": {"a": 3.982, "c": 14.628}, "sites": [["Zr", "2a", 0, 0, 0], ["Ni", "4e", 0, 0, 0.2371], ["Ga", "2b", 0, 0, 0.5], ["Ga", "8g", 0, 0.5, 0.1472]], "relaxed_in": "r²SCAN", "starting_structure": "a calculated one from the Alexandria database"}, "ground_state": {"method": "r²SCAN", "program": "dft", "energy_above_hull_meV_per_atom": 40, "magnetic_order": "none"}, "notes_on_the_results": {"notes": ["The plasma frequency is 4.79 eV in the ab plane and 3.38 along c, with a root mean square of 4.37. On their own k-mesh, these sums have 0.31 states per eV and atom at the Fermi level.", "The resistivity times λ is 13.3 × 10⁻¹⁶ Ω m² in the ab plane and 25.2 along c, with a harmonic mean of 15.8."]}, "run_times": {"this_property": ["r²SCAN single point with band energies, 2 runs (8 atoms, 400 k-points): 13 s (bands at 87 k-points) and 16 s (bands at 161 k-points) on 4 vCPUs (AMD EPYC).", "r²SCAN single point with band energies (8 atoms, 400 k-points, bands at 320 k-points): 15 s on 16 vCPUs (AMD EPYC).", "BoltzTraP2, band interpolation and Boltzmann transport, 2 runs (8 atoms, 5 bands): 8 s (87 irreducible k-points) and 8 s (161 irreducible k-points) on 4 vCPUs (AMD EPYC).", "Together these used 7.0 vCPU-minutes."]}}